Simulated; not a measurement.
{"formula": "WSeS", "space_group": "P-3m1", "property": "quasiparticle band gap", "method": {"name": "G₀W₀ from r²SCAN, without phonons or spin–orbit coupling, but for the values that name the coupling", "program": "our DFT code", "known_error": "In our tests on nine chalcogenides, nitrides and silicides of early transition metals, G₀W₀ from r²SCAN missed the measured gap by 0.15 eV on average, and was usually too wide."}, "notes": ["For the gap with spin–orbit coupling, each band edge is moved as the coupling moves it in r²SCAN.", "Our DFT code gives the quasiparticle levels, and our own scripts extrapolate them in plane waves and k-points and interpolate them onto a denser mesh of k-points.", "Coordinates of k are in the reciprocal axes of the conventional cell."], "caution": "The crystal's structure or ground state is in some doubt; see the notes after the results.", "structure": {"cell": {"a": 3.234, "c": 12.83}, "sites": [["W", "2d", "1/3", "2/3", 0.2402], ["Se", "2d", "1/3", "2/3", 0.6274], ["S", "2d", "1/3", "2/3", 0.879]], "relaxed_in": "r²SCAN+rVV10", "starting_structure": "a calculated one from the Materials Project"}, "values": {"band_gap_eV": 1.38, "gap_type": "indirect", "valence_top_at": "Γ", "conduction_bottom_at": "near k = (0.18, 0.18, 0)", "least_direct_gap_eV": 2.06, "least_direct_gap_at": "K", "numerical_error_eV": 0.06, "quasiparticle_weight_at_valence_top": 0.76, "quasiparticle_weight_at_conduction_bottom": 0.78, "gap_between_the_same_states_in_r²SCAN_eV": 1.0, "gap_between_the_same_states_with_bare_exchange_eV": 5.5, "band_gap_with_spin_orbit_eV": 1.33, "least_direct_gap_with_spin_orbit_eV": 1.85}, "measured": ["Measured on WSeS (P3m1): optical gap 1.89 eV (film, 1 layer, 4 K, reflectance contrast and photoluminescence).", "Measured on WSeS (alloy, P63/mmc): optical gap 1.77 eV (1 layer, micro-photoluminescence peak).", "Measured on WSSe (P3m1): optical gap 1.84 eV (film, 1 layer, photoluminescence band centre).", "Measured on WSeS (P3m1): optical gap 1.9 eV (film, 1 layer, 0 K, photoluminescence)."], "ground_state": {"method": "r²SCAN+rVV10", "program": "our DFT code", "energy_above_hull_meV_per_atom": 11, "band_gap_eV": 0.98, "band_gap_with_spin_orbit_eV": 0.93, "magnetic_order": "none"}, "notes_on_the_results": {"notes": ["G₀W₀ starts from r²SCAN without rVV10, whose gap on this structure is 1.00 eV.", "On 144 k-points, with the screening and the empty bands cut off at 100 eV, G₀W₀'s gap is an unconverged 1.29 eV. Extrapolating the mesh, from 72 and 144 points, changes that by 0.00 eV. Extrapolating the basis, by runs with harder PAW files and cutoffs of up to 260 eV on a coarser mesh, and by a remainder that is fitted to higher cutoffs in small cells, changes it by +0.09 eV. An edge lies between the mesh's points, where the correction is interpolated. The numerical error is about ±0.06 eV, mostly from the basis.", "The remaining notes are on the crystal's structure and ground state.", "Only estimates put some other structures of this formula higher, so one may still be lower. They rest on stored DFT results in VASP's r²SCAN+rVV10, shifted by a fit to the scale of our DFT code's r²SCAN+rVV10. Only the shift depends on structures that a learned potential relaxed."]}, "run_times": {"this_property": ["Our DFT code, G₀W₀@r²SCAN quasiparticle energies with their ground state, 5 runs (6 atoms): from 10 s (9 k-points, 300 bands, 100 eV screening cutoff) to 39 s (9 k-points, 1,156 bands, 260 eV screening cutoff) on 4 vCPUs, summing to 1.8 min.", "Our DFT code, G₀W₀@r²SCAN quasiparticle energies with their ground state (6 atoms, 144 k-points, 300 bands, 100 eV screening cutoff): 9 s on 16 vCPUs (AMD EPYC).", "Our DFT code, r²SCAN+rVV10 single point with band energies, 2 runs (6 atoms, 225 k-points): 4 s (bands at 24 k-points) and 7 s (bands at 2 k-points) on 4 vCPUs (AMD EPYC).", "Our DFT code, r²SCAN single point, 2 runs (6 atoms): 6 s (98 k-points) and 8 s (432 k-points) on 4 vCPUs (AMD EPYC).", "Our DFT code, r²SCAN single point with band energies, 4 runs (6 atoms, 98 k-points): from 6 s (bands at 11 k-points) to 11 s (bands at 96 k-points) on 4 vCPUs, summing to 32 s.", "Our DFT code, r²SCAN+SOC single point with band energies (6 atoms, 98 k-points, with a search for the band edges over many further k-points): 6 s on 16 vCPUs (AMD EPYC).", "Together these used 15 vCPU-minutes."]}}